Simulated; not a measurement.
{"material": "amorphous B₆₅Al₃₅ oxide", "family": "silicate glasses and oxynitrides", "design": {"base": "B", "second": "Al", "second_percent": 35, "third": null, "third_percent": 0, "fourth": null, "fourth_percent": 0, "nitrogen": 0}, "nominal_atomic_percent": {"Al": 14.0, "B": 26.0, "O": 60.0}, "method": "One cell of this glass, which learned potentials quenched from the melt and DFT then relaxed. One cell's values scatter about the glass's. Springs kept the hot anions from pairing. So fast a quench leaves more disorder than a real glass has, and the composition may really crystallise or unmix. VASP then calculated the cells in r²SCAN+rVV10 at one k-point, without spin. A cell counts as relaxed if no force is over 0.15 eV/Å. A learned potential proposes how the ions follow a strain or a field, and directions in which it slides are pinned. That can leave one cell's modulus a fifth too high. The moduli are Voigt's averages, an upper bound. Neighbours are counted within 1.32 times the cation's usual distance to its three nearest anions, and their means are over the cations. The mean bond length averages each kind of bond's median. The formation energy is from the elements' crystals and molecules, whose runs had their own cutoff and k-meshes, with no correction. The electrons' responses are plain r²SCAN's. The spectrum is of independent electrons on a finer mesh, with the empty bands raised by HSE06's shift. Tauc's line is fitted where α is 30,000 to 200,000 per cm, and no gap is given where it ends well below the cells' lowest transitions. The index is at 633 nm, from ε∞ in a finite field, with that spectrum's dispersion.", "check_against_measurements": {"summary": "Against measurements on dense films and bulk glasses of oxides and oxynitrides, this method's mean error, and its root-mean-square error in a change, were: density 1% low and 5% (45 cases); Young's modulus 18% low and 21% (29 cases); index 1% high and 3% (34 cases); dielectric constant κ 3% low and 37% (76 cases); Tauc gap 13% low and 23% (31 cases, and 1 with no value). Over amorphous materials of all sorts, they were 1% high and 2% for 50 bond lengths, and 1% high and 13% for 53 coordination numbers. No formation energy or thermal conductivity was compared.", "properties": {"density": {"bar": "met", "least_change_taken_as_resolved": "12%"}, "Young's modulus": {"bar": "missed, with an error in a change of 21% (23% among films), against a bar of 11% and 64% for predicting no change", "least_change_taken_as_resolved": "26%"}, "refractive index": {"bar": "missed, with an error in a change of 4.1% among films, against a bar of 3.5% and 19% for predicting no change", "least_change_taken_as_resolved": "7%"}, "dielectric constant κ": {"bar": "missed, with an error in a change of 37% (45% among films), against a bar of 15% and 90% for predicting no change", "least_change_taken_as_resolved": "57%"}, "Tauc gap": {"bar": "missed, with an error in a change of 23%, against a bar of 9% and 39% for predicting no change", "least_change_taken_as_resolved": "26%"}, "mean bond length": {"bar": "missed, with an error in a change of 2.7% among films, against a bar of 2% and 22% for predicting no change", "least_change_taken_as_resolved": "4%"}, "mean coordination number": {"bar": "missed, with an error in a change of 13% (15% among films), against a bar of 10% and 69% for predicting no change", "least_change_taken_as_resolved": "17%"}}}, "atoms_in_the_cell": {"Al": 14, "B": 26, "O": 60}, "density_g_per_cm3": 2.217, "youngs_modulus_gpa": 61.064, "mean_coordination": 3.55, "mean_bond_length_angstrom": 1.57, "formation_energy_ev_per_atom": -2.719, "static_dielectric_constant": 4.918, "refractive_index": 1.523, "tauc_gap_ev": 7.125, "bulk_modulus_gpa": 34.494, "shear_modulus_gpa": 25.339, "electronic_dielectric_constant": 2.291, "hse06_gap_between_levels_at_gamma_ev": 6.436, "failures": [], "structure_from_the_learned_potential": {"cubic_cell_side_angstrom": 10.726, "positions_angstrom": {"Al": [[3.034, 6.359, 1.49], [0.89, 2.356, 1.133], [3.87, 1.767, 10.158], [2.908, 7.208, 6.966], [6.525, 5.386, 7.974], [9.786, 0.722, 8.266], [0.374, 7.905, 3.109], [5.351, 8.406, 7.702], [9.399, 3.61, 7.964], [4.106, 5.206, 3.846], [7.68, 7.792, 3.497], [0.52, 6.628, 8.433], [1.102, 1.464, 6.637], [5.614, 10.22, 10.203]], "B": [[2.316, 6.628, 4.386], [0.981, 1.939, 3.781], [4.281, 7.597, 9.736], [2.379, 4.568, 7.951], [1.281, 9.5, 6.911], [6.021, 3.486, 0.625], [6.067, 5.804, 1.819], [9.032, 4.186, 5.138], [7.371, 1.982, 9.582], [6.994, 5.005, 4.013], [4.622, 2.474, 4.041], [7.25, 7.288, 5.956], [3.343, 3.531, 0.854], [5.716, 3.798, 5.727], [4.887, 0.02, 3.74], [0.678, 10.659, 2.508], [0.096, 10.371, 0.086], [8.683, 6.413, 8.736], [3.48, 9.677, 5.725], [0.701, 4.003, 9.584], [3.459, 2.578, 7.668], [6.6, 9.781, 2.09], [0.923, 7.809, 0.304], [6.837, 6.438, 10.344], [7.161, 10.699, 8.0], [9.339, 6.342, 4.79]], "O": [[0.044, 9.532, 2.773], [4.015, 8.63, 6.468], [0.526, 0.508, 1.187], [4.762, 6.042, 2.372], [6.551, 6.738, 0.91], [2.825, 4.704, 1.0], [3.2, 3.887, 7.133], [7.091, 6.079, 3.145], [10.645, 2.194, 7.758], [6.398, 4.428, 1.502], [0.887, 2.182, 5.088], [9.466, 7.337, 3.814], [1.401, 0.64, 3.393], [8.241, 5.153, 8.262], [5.98, 5.673, 9.597], [6.046, 4.116, 6.952], [2.018, 3.988, 9.155], [1.004, 6.901, 10.069], [4.668, 3.111, 0.522], [6.868, 2.722, 10.612], [6.484, 10.393, 0.919], [0.509, 9.09, 0.09], [3.896, 3.493, 3.552], [1.306, 7.385, 1.612], [3.281, 6.324, 5.339], [6.478, 7.052, 7.113], [0.629, 2.785, 2.778], [6.159, 9.92, 7.59], [6.786, 0.714, 9.235], [7.691, 9.028, 2.365], [2.605, 2.357, 0.621], [7.922, 4.074, 4.268], [6.921, 8.173, 5.034], [1.346, 7.53, 4.509], [9.047, 3.538, 6.257], [7.998, 6.952, 9.801], [10.59, 4.746, 8.769], [0.421, 10.519, 7.259], [9.634, 7.116, 8.115], [10.118, 0.249, 9.89], [5.354, 8.529, 9.584], [3.664, 7.309, 0.136], [4.023, 7.176, 8.403], [4.175, 10.402, 4.854], [1.415, 8.215, 7.404], [5.594, 9.818, 3.071], [4.82, 1.328, 3.326], [9.982, 5.165, 4.739], [2.151, 9.948, 5.919], [4.043, 0.115, 10.249], [8.444, 2.359, 8.87], [8.382, 0.041, 7.514], [8.316, 6.422, 5.729], [2.547, 5.92, 3.238], [5.761, 4.903, 4.709], [1.896, 5.814, 7.579], [0.206, 3.32, 10.618], [4.339, 2.494, 8.679], [5.285, 2.61, 5.271], [2.713, 1.551, 7.251]]}}, "structure_relaxed_by_dft": {"cubic_cell_side_angstrom": 10.664, "positions_angstrom": {"Al": [[3.012, 6.339, 1.496], [0.842, 2.379, 1.154], [3.836, 1.76, 10.136], [2.883, 7.151, 6.909], [6.454, 5.334, 7.929], [9.711, 0.759, 8.246], [0.403, 7.861, 3.135], [5.306, 8.361, 7.619], [9.332, 3.61, 7.906], [4.077, 5.129, 3.83], [7.687, 7.757, 3.481], [0.506, 6.619, 8.376], [1.108, 1.476, 6.63], [5.588, 10.165, 10.119]], "B": [[2.31, 6.54, 4.383], [0.978, 2.015, 3.801], [4.251, 7.552, 9.67], [2.356, 4.533, 7.893], [1.255, 9.46, 6.894], [5.981, 3.476, 0.643], [6.038, 5.802, 1.841], [9.01, 4.109, 5.083], [7.31, 1.972, 9.522], [6.981, 4.951, 3.965], [4.624, 2.4, 3.975], [7.221, 7.238, 5.922], [3.301, 3.525, 0.874], [5.69, 3.723, 5.682], [4.872, 10.611, 3.629], [0.68, 10.641, 2.553], [0.046, 10.344, 0.131], [8.616, 6.401, 8.657], [3.418, 9.607, 5.631], [0.676, 4.001, 9.531], [3.468, 2.551, 7.638], [6.634, 9.688, 2.025], [0.917, 7.794, 0.32], [6.784, 6.413, 10.291], [7.106, 10.65, 7.9], [9.319, 6.275, 4.781]], "O": [[0.095, 9.494, 2.839], [3.97, 8.575, 6.393], [0.476, 0.545, 1.231], [4.721, 6.018, 2.388], [6.498, 6.735, 0.915], [2.782, 4.7, 0.982], [3.192, 3.852, 7.084], [7.051, 6.066, 3.133], [10.603, 2.216, 7.752], [6.367, 4.415, 1.522], [0.903, 2.258, 5.111], [9.453, 7.277, 3.81], [1.403, 0.71, 3.419], [8.177, 5.133, 8.189], [5.933, 5.617, 9.563], [5.995, 4.057, 6.91], [1.996, 3.961, 9.1], [0.983, 6.892, 10.015], [4.628, 3.1, 0.547], [6.819, 2.696, 10.567], [6.522, 10.312, 0.856], [0.485, 9.072, 0.129], [3.875, 3.417, 3.502], [1.324, 7.368, 1.629], [3.304, 6.228, 5.318], [6.426, 6.994, 7.063], [0.602, 2.847, 2.792], [6.102, 9.878, 7.474], [6.716, 0.715, 9.147], [7.749, 8.984, 2.338], [2.559, 2.341, 0.646], [7.925, 4.027, 4.168], [6.935, 8.158, 5.017], [1.371, 7.473, 4.539], [8.968, 3.467, 6.207], [7.938, 6.936, 9.731], [10.514, 4.758, 8.711], [0.41, 10.482, 7.261], [9.562, 7.107, 8.026], [9.986, 0.272, 9.875], [5.326, 8.489, 9.493], [3.644, 7.28, 0.14], [3.997, 7.118, 8.334], [4.068, 10.266, 4.679], [1.399, 8.17, 7.38], [5.585, 9.671, 2.973], [4.87, 1.268, 3.25], [9.971, 5.105, 4.736], [2.104, 9.907, 5.883], [4.01, 0.105, 10.236], [8.379, 2.357, 8.806], [8.339, 0.06, 7.441], [8.26, 6.341, 5.682], [2.502, 5.831, 3.233], [5.749, 4.818, 4.661], [1.865, 5.777, 7.517], [0.167, 3.328, 10.568], [4.339, 2.489, 8.663], [5.265, 2.531, 5.222], [2.727, 1.513, 7.231]]}}, "run_times": ["melt and quench on the learned potential PET-MAD-S 1.6 (with VASP's single points, to correct its pressure), 6 runs (100 atoms): 6,626 to 6,949 s each on 4 vCPUs (AMD EPYC).", "r²SCAN+rVV10 relaxation in VASP, 6 runs (100 atoms): 188 to 558 s each on 16 vCPUs (AMD EPYC, Intel Xeon).", "r²SCAN response to a field in VASP, 4 runs (100 atoms): 695 to 1,172 s each on 16 vCPUs (AMD EPYC, Intel Xeon).", "r²SCAN response to a field in VASP (again, by damped steps, as the Born charges had missed their sum rule) (100 atoms): 1,668 s on 16 vCPUs (AMD EPYC).", "r²SCAN+rVV10 force constants in VASP, 4 runs (100 atoms): 382 to 650 s each on 16 vCPUs (AMD EPYC, Intel Xeon).", "r²SCAN+rVV10 elastic constants in VASP, 6 runs (100 atoms): 567 to 838 s each on 16 vCPUs (AMD EPYC, Intel Xeon).", "HSE06 levels in VASP, 4 runs (100 atoms): 76 to 130 s each on 16 vCPUs (AMD EPYC, Intel Xeon).", "r²SCAN optical spectrum in VASP, 4 runs (100 atoms): 345 to 564 s each on 16 vCPUs (AMD EPYC, Intel Xeon)."]}